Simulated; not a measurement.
{"formula": "La2IrGa3", "space_group": "Cm", "property": "orbital make-up of the electronic states", "method": {"name": "r²SCAN, with Löwdin's projections of the states", "program": "our DFT code", "known_error": "In our tests on 61 crystals, our DFT code and VASP agreed within 0.05 eV on a centre and 1 point on a share nine times in ten, but another choice of orbitals often changes a share by 10 to 60% of itself, and typically moves a centre by 0.1 eV, or by 0.3 for an early metal's d and 0.7 for a metal's p."}, "notes": ["Our DFT code projects the states on free atoms' orbitals, made orthogonal by Löwdin's method, and our own script averages over energy, so counts and shares are approximate.", "A shell's centre is the mean energy of the middle 80% of its filled states, over all its element's atoms, and its marks are the means around their 10% and 90% points. Its count includes its share of the bonds, so a formally empty shell has one too.", "Energies are from the Fermi level, and states are counted down to −12 eV, or −17 for La 5d, Ga 4s and Ga 4p. A shell may have gaps between its marks, so its centre is a mean and needn't be a level. Weight in a distant band can pull a mark far out, and the centre too.", "Densities of states are of both spins, and are converged to about 5%, except beside narrow peaks and in dips. Those at the Fermi level are averaged over about 0.1 eV, so beside a steep edge they take in its tail.", "The rest of the states lies in shells that aren't named, such as most elements' outer s, or in no orbital, as between the atoms. Most metals' empty p shells aren't projected on, so their neighbours' counts and shares take in part of that weight.", "The d shell of La is wide enough to take in part of the neighbours' states, so its weight in the filled states and at the Fermi level can be too high.", "The f shell of La is empty in the free atom, so its count is mixed in from other states, and its weight in the filled states and at the Fermi level depends much on the projection.", "These states are calculated without spin–orbit coupling, which would split Ir 5d."], "structure": {"cell": {"a": 11.335, "b": 4.238, "c": 7.364, "beta": 130.23}, "sites": [["La", "2a", 0, 0, 0], ["La", "2a", 0.1171, 0, 0.6005], ["Ir", "2a", 0.4077, 0, 0.62], ["Ga", "2a", 0.3625, 0, 0.2135], ["Ga", "2a", 0.7012, 0, -0.0107], ["Ga", "2a", 0.7585, 0, 0.4107]], "relaxed_in": "r²SCAN", "starting_structure": "a calculated one from the Alexandria database"}, "values": {"filled_shells": {"La 5d": {"electrons_per_atom": 2.1, "centre_eV": -2.33, "lower_mark_eV": -6.4, "upper_mark_eV": -0.3}, "La 4f": {"electrons_per_atom": 0.2, "centre_eV": -1.54, "lower_mark_eV": -4.2, "upper_mark_eV": -0.2}, "Ir 5d": {"electrons_per_atom": 8.0, "centre_eV": -2.52, "lower_mark_eV": -3.9, "upper_mark_eV": -1.2}, "Ga 4s": {"electrons_per_atom": 1.1, "centre_eV": -6.36, "lower_mark_eV": -8.7, "upper_mark_eV": -2.3}, "Ga 4p": {"electrons_per_atom": 2.0, "centre_eV": -2.63, "lower_mark_eV": -6.8, "upper_mark_eV": -0.5}}, "states_at_the_fermi_level_per_eV_per_atom": 0.59, "mean_states_per_eV_per_atom_in_ranges_from_the_fermi_level": {"−1.5 to 0 eV": 0.62, "−0.3 to 0 eV": 0.61, "0 to 0.3 eV": 0.53, "0 to 1.5 eV": 0.64}, "shares_at_the_fermi_level_percent": {"La 5d": 40, "Ga 4p": 31, "Ir 5d": 11, "La 4f": 5, "Ga 4s": 4, "the rest": 8}, "states_at_the_fermi_level_per_eV_per_atom_of_its_element": {"La 5d": 0.71, "La 4f": 0.091, "Ir 5d": 0.38, "Ga 4s": 0.052, "Ga 4p": 0.37}}, "ground_state": {"method": "r²SCAN", "program": "our DFT code", "energy_above_hull_meV_per_atom": 69, "magnetic_order": "none"}, "notes_on_the_results": {"notes": ["Within 1.5 eV of the Fermi level the density of states, per eV and atom and averaged over about 0.1 eV, is highest (0.97) at +1.35 eV. Within 1.5 eV of the Fermi level it is lowest (0.25) at +1.05 eV."]}, "run_times": {"this_property": ["Our DFT code, r²SCAN single point with density of states (6 atoms, 9×9×9 k-mesh, 17×17×17 k-mesh for the density of states): 1.7 min on 16 vCPUs (AMD EPYC)."]}}